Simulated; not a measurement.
{"material": "Au₃In on Si(001)", "family": "metallic compounds on silicon and germanium", "design": {"semiconductor": "Si", "face": "(001)", "contact": "Au3In"}, "name": "Au₃In on Si(001)", "semiconductor": "Si", "semiconductor_face": "(001)", "contact": "Au3In", "contact_structure": "relaxed from COD 1510500", "contact_space_group": "Pmmn", "spin": "none, so any magnetic order is left out", "terminating_element": null, "segregated_element": null, "method": "Periodic cells of alternating semiconductor and contact, each with two interfaces and its own orientation of the contact, which takes the strain. The learned potential PET-MAD chose each cell's endings and arrangement. Our DFT code then relaxed all but the semiconductor's middle in r²SCAN (PAW, 480 eV). A barrier joins r²SCAN's Fermi level to the bulk's HSE06 band edges through the electrostatic potential in that middle, with spin–orbit coupling in the valence edge. It and the interface energy are means of the cell's two interfaces. The interface energy is against the bulk semiconductor and the strained contact, whose strain energy is the learned potential's, at the chemical potentials given, and against the pure element for any added atoms. A relaxation has settled once its forces are under 0.12 eV/Å and the next step promises under 0.03 eV, or once they are under 0.35 eV/Å and two steps have gained under 0.03 eV.", "check_against_measurements": {"summary": "This method failed its comparison with measurements on such contacts. Against published barriers of 12 compound contacts on Si and Ge, half of them sputtered nitrides and most with one reading, it was 0.30 eV off (root mean square). The difference between two contacts was 0.36 eV off, which is worse than the 0.26 eV of predicting none, and had the right sign in only 7 of 18 pairs that differ by 0.2 eV or more. Three of the nitrides, including the worst miss, had an amorphous layer at the interface, which the calculation lacks, but it fails without them too. SiGe and interface energies are unchecked. So these values are this method's, and aren't known to be a real contact's.", "properties": {}}, "notes": ["every interface is clean and at 0 K; the search lets the outer 3 to 4 Å of each crystal mix, which for a reactive metal can take up most or all of the contact, as that may be only 11 Å thick", "the search is short and can miss the lowest arrangement, and the barriers have no image lowering or band bending", "the k-mesh is shifted to leave out the zone's centre, so states at a band's very edge aren't sampled; a negative barrier means that the Fermi level lies in the band, and its size is rough", "VASP supplied the band edges' small steps from the k-mesh to the true extrema, and the spin–orbit shift"], "electron_barrier_eV": 0.71, "hole_barrier_eV": 0.4, "hse06_band_gap_eV": 1.12, "interface_energy_J_per_m2": 0.45, "values_are": "means over the cells", "cells_without_a_result": 0, "barrier_standard_error_eV": 0.07, "barrier_standard_error_is": "from the 0.14 eV by which such a contact's cells usually scatter", "chemical_potentials_against_the_elements_eV": {"Si": 0.0, "Au": -0.1, "In": -0.29}, "cells": [{"contact_face": "(110)", "contact_strains_percent": [0.4, -0.5], "area_angstrom2": 118.4, "formula": "Au66In26Si144", "electron_barrier_eV": 0.64, "hole_barrier_eV": 0.48, "interface_energy_J_per_m2": 0.43, "k_mesh": [4, 2, 1], "largest_force_eV_per_angstrom": 0.049, "relaxation_settled": true, "thickest_mixed_layer_angstrom": 0.0, "contact_atoms": 92, "contact_atoms_over_3.6_angstrom_from_the_semiconductors": 65, "structure_from_the_learned_potential": {"lattice_angstrom": [[7.693, 0.0, 0.0], [0.0, 15.386, 0.0], [3.105, 5.641, 40.368]], "species": ["Au", "Au", "Au", "Au", "Au", "Au", "Au", "Au", "In", "Au", "Au", "In", "In", "In", "In", "In", "In", "In", "Au", "Au", "Au", "Au", "Au", "Au", "Au", "Au", "Si", "Si", "Si", "Si", "Si", "Si", "Si", "Si", "Si", "Si", "Si", "Si", "Si", "Si", "Si", "Si", "Si", "Si", "Si", "Si", "Si", "Si", "Si", "Si", "Si", "Si", "Si", "Si", "Si", "Si", "Si", "Si", "Si", "Si", "Si", "Si", "Si", "Si", "Si", "Si", "Si", "Si", "Si", "Si", "Si", "Si", "Si", "Si", "Si", "Si", "Si", "Si", "Si", "Si", "Si", "Si", "Si", "Si", "Si", "Si", "Si", "Si", "Si", "Si", "Si", "Si", "Si", "Si", "Si", "Si", "Si", "Si", "Si", "Si", "Si", "Si", "Si", "Si", "Si", "Si", "Si", "Si", "Si", "Si", "Si", "Si", "Si", "Si", "Si", "Si", "Si", "Si", "Si", "Si", "Si", "Si", "Si", "Si", "Si", "Si", "Si", "Si", "Si", "Si", "Si", "Si", "Si", "Si", "Si", "Si", "Si", "Si", "Si", "Si", "Si", "Si", "Si", "Si", "Si", "Si", "Si", "Si", "Si", "Si", "Si", "Si", "Si", "Si", "Si", "Si", "Si", "Si", "Si", "Si", "Si", "Si", "Si", "Si", "Si", "Si", "Si", "Si", "Si", "Si", "Au", "Au", "Au", "Au", "Au", "Au", "Au", "Au", "In", "Au", "In", "In", "In", "In", "Au", "Au", "Au", "Au", "In", "Au", "Au", "Au", "Au", "Au", "Au", "Au", "Au", "Au", "Au", "Au", "In", "In", "In", "In", "In", "In", "Au", "Au", "Au", "Au", "Au", "Au", "Au", "Au", "Au", "Au", "Au", "Au", "Au", "Au", "Au", "Au", "Au", "Au", "In", "In", "In", "In", "In", "In", "Au", "Au", "Au", "Au", "Au", "Au"], "cartesian_positions_angstrom": [[2.858, 4.394, -18.127], [3.017, 9.404, -17.992], [6.751, 11.197, -18.003], [2.423, 14.201, -17.684], [6.459, 6.737, -17.171], [5.307, 14.148, -17.348], [1.8, 1.714, -17.238], [5.685, 3.85, -17.186], [6.732, 1.199, -16.985], [1.57, 7.123, -16.886], [1.731, 11.449, -16.649], [0.505, 4.451, -16.282], [4.501, 11.423, -16.214], [7.499, 9.273, -16.064], [4.12, 7.61, -15.957], [-0.014, 13.484, -16.068], [3.656, 0.279, -15.64], [3.58, 3.743, -15.499], [5.806, 5.617, -14.608], [2.184, 9.561, -14.539], [5.624, 2.021, -14.48], [2.244, 13.379, -14.481], [2.03, 5.837, -14.411], [5.37, 13.502, -14.473], [5.34, 9.537, -14.356], [1.699, 1.98, -14.385], [5.777, 7.518, -13.044], [1.937, 15.332, -13.043], [5.742, 0.06, -13.038], [5.721, 11.561, -13.041], [1.96, 11.463, -13.027], [1.983, 7.742, -12.957], [5.773, 3.882, -12.923], [1.919, 3.921, -12.924], [7.682, 11.523, -11.711], [7.69, 15.369, -11.687], [0.007, 7.683, -11.663], [3.84, 0.03, -11.622], [3.9, 7.654, -11.597], [3.854, 11.515, -11.609], [7.692, 3.875, -11.581], [3.848, 3.872, -11.561], [7.689, 13.442, -10.314], [7.677, 9.62, -10.3], [0.013, 1.906, -10.289], [3.84, 13.47, -10.268], [3.84, 1.932, -10.228], [3.874, 9.594, -10.235], [0.01, 5.799, -10.232], [3.842, 5.776, -10.181], [1.909, 13.469, -8.911], [1.912, 9.616, -8.91], [5.776, 13.464, -8.914], [5.788, 1.907, -8.897], [1.911, 1.914, -8.88], [5.791, 9.624, -8.875], [5.786, 5.774, -8.856], [1.912, 5.774, -8.843], [1.927, 11.545, -7.529], [5.769, 15.377, -7.517], [1.925, 15.378, -7.511], [5.773, 3.831, -7.513], [5.768, 11.556, -7.52], [1.923, 3.834, -7.502], [1.927, 7.71, -7.506], [5.768, 7.702, -7.503], [3.846, 11.538, -6.141], [3.849, -0.001, -6.136], [3.851, 3.845, -6.134], [3.847, 7.694, -6.131], [0.003, 11.538, -6.15], [-0.001, -0.002, -6.144], [-0.001, 3.845, -6.139], [0.001, 7.694, -6.142], [3.846, 13.462, -4.76], [3.846, 1.923, -4.76], [3.846, 5.77, -4.76], [3.846, 9.616, -4.76], [0.0, 13.462, -4.76], [0.0, 1.923, -4.76], [0.0, 5.77, -4.76], [0.0, 9.616, -4.76], [5.77, 9.616, -3.4], [5.77, 13.462, -3.4], [5.77, 1.923, -3.4], [5.77, 5.77, -3.4], [1.923, 9.616, -3.4], [1.923, 13.462, -3.4], [1.923, 1.923, -3.4], [1.923, 5.77, -3.4], [5.77, 11.539, -2.04], [5.77, 15.386, -2.04], [5.77, 3.846, -2.04], [5.77, 7.693, -2.04], [1.923, 11.539, -2.04], [1.923, 15.386, -2.04], [1.923, 3.846, -2.04], [1.923, 7.693, -2.04], [0.0, 7.693, -0.68], [0.0, 11.539, -0.68], [0.0, 0.0, -0.68], [0.0, 3.846, -0.68], [3.846, 7.693, -0.68], [3.846, 11.539, -0.68], [3.846, 0.0, -0.68], [3.846, 3.846, -0.68], [0.0, 9.616, 0.68], [0.0, 13.462, 0.68], [0.0, 1.923, 0.68], [0.0, 5.77, 0.68], [3.846, 9.616, 0.68], [3.846, 13.462, 0.68], [3.846, 1.923, 0.68], [3.846, 5.77, 0.68], [1.923, 5.77, 2.04], [1.923, 9.616, 2.04], [1.923, 13.462, 2.04], [1.923, 1.923, 2.04], [5.77, 5.77, 2.04], [5.77, 9.616, 2.04], [5.77, 13.462, 2.04], [5.77, 1.923, 2.04], [1.923, 7.693, 3.4], [1.923, 11.539, 3.4], [1.923, 15.386, 3.4], [1.923, 3.846, 3.4], [5.77, 7.693, 3.4], [5.77, 11.539, 3.4], [5.77, 15.386, 3.4], [5.77, 3.846, 3.4], [3.846, 3.846, 4.76], [3.846, 7.693, 4.76], [3.846, 11.539, 4.76], [3.846, 0.0, 4.76], [0.0, 3.846, 4.76], [0.0, 7.693, 4.76], [0.0, 11.539, 4.76], [0.0, 0.0, 4.76], [3.853, 5.77, 6.145], [3.855, 9.616, 6.133], [3.839, 13.46, 6.128], [3.848, 1.926, 6.132], [7.705, 5.772, 6.143], [7.696, 9.61, 6.122], [7.693, 13.47, 6.123], [-0.012, 1.92, 6.14], [1.929, 1.921, 7.482], [5.77, 13.501, 7.479], [1.911, 13.436, 7.485], [5.788, 9.59, 7.485], [1.918, 9.613, 7.487], [1.932, 5.792, 7.52], [5.784, 5.744, 7.519], [5.754, 1.939, 7.518], [5.792, 11.552, 8.785], [1.914, 15.372, 8.818], [1.928, 3.837, 8.842], [1.879, 11.518, 8.867], [5.808, 7.668, 8.881], [1.965, 7.726, 8.897], [5.707, 0.017, 8.901], [5.783, 3.84, 8.937], [3.868, 11.571, 10.093], [7.686, 0.019, 10.16], [7.639, 11.53, 10.253], [0.043, 7.684, 10.275], [3.899, 7.721, 10.272], [3.812, 3.849, 10.263], [0.056, 3.844, 10.295], [3.764, 0.004, 10.297], [4.39, 9.731, 11.547], [0.193, 13.518, 11.613], [3.977, 13.375, 11.652], [3.458, 5.785, 11.693], [0.485, 1.86, 11.684], [7.411, 9.606, 11.752], [0.274, 5.777, 11.773], [3.516, 1.948, 11.749], [5.967, 11.832, 13.079], [2.19, 15.158, 12.992], [2.136, 10.087, 13.104], [5.661, 6.684, 13.106], [5.836, 2.76, 13.027], [1.964, 3.866, 13.213], [0.679, 7.694, 13.743], [1.067, 12.645, 14.063], [4.762, 14.349, 14.142], [4.773, 9.09, 14.205], [7.337, -0.011, 14.014], [3.157, 6.48, 14.45], [7.203, 4.745, 14.53], [3.628, 1.6, 14.691], [3.652, 11.73, 14.936], [7.439, 10.12, 14.913], [2.422, 9.029, 15.876], [2.463, 14.357, 15.882], [2.558, 4.01, 15.858], [6.341, 7.376, 15.888], [6.37, 12.631, 15.906], [6.498, 2.154, 15.741], [1.274, 6.502, 16.616], [1.366, 11.736, 16.795], [1.395, 1.458, 16.623], [5.153, 10.0, 16.832], [5.239, 15.153, 16.792], [5.176, 4.832, 16.558], [0.172, 9.128, 17.681], [0.218, 14.283, 17.701], [0.156, 3.967, 17.57], [3.994, 7.388, 17.648], [4.028, 12.578, 17.748], [4.113, 2.294, 17.615], [6.675, 6.507, 18.605], [6.716, 11.695, 18.69], [6.776, 1.394, 18.651], [2.872, 10.011, 18.642], [2.914, 15.172, 18.664], [2.888, 4.896, 18.565], [5.582, 9.07, 19.516], [5.594, 14.226, 19.6], [5.573, 3.946, 19.552], [1.743, 7.403, 19.568], [1.723, 12.533, 19.623], [1.739, 2.308, 19.483], [4.449, 6.459, 20.52], [4.368, 11.736, 20.626], [4.447, 1.445, 20.585], [0.618, 10.027, 20.487], [0.615, 15.097, 20.583], [0.501, 4.903, 20.356], [3.296, 9.041, 21.361], [3.213, 14.209, 21.442], [3.133, 4.038, 21.335], [7.25, 7.438, 21.44], [7.21, 12.543, 21.525], [7.103, 2.317, 21.409]]}, "structure_relaxed_in_r2scan": {"lattice_angstrom": [[7.693, 0.0, 0.0], [0.0, 15.386, 0.0], [3.194, 5.739, 40.314]], "species": ["Au", "Au", "Au", "Au", "Au", "Au", "Au", "Au", "In", "Au", "Au", "In", "In", "In", "In", "In", "In", "In", "Au", "Au", "Au", "Au", "Au", "Au", "Au", "Au", "Si", "Si", "Si", "Si", "Si", "Si", "Si", "Si", "Si", "Si", "Si", "Si", "Si", "Si", "Si", "Si", "Si", "Si", "Si", "Si", "Si", "Si", "Si", "Si", "Si", "Si", "Si", "Si", "Si", "Si", "Si", "Si", "Si", "Si", "Si", "Si", "Si", "Si", "Si", "Si", "Si", "Si", "Si", "Si", "Si", "Si", "Si", "Si", "Si", "Si", "Si", "Si", "Si", "Si", "Si", "Si", "Si", "Si", "Si", "Si", "Si", "Si", "Si", "Si", "Si", "Si", "Si", "Si", "Si", "Si", "Si", "Si", "Si", "Si", "Si", "Si", "Si", "Si", "Si", "Si", "Si", "Si", "Si", "Si", "Si", "Si", "Si", "Si", "Si", "Si", "Si", "Si", "Si", "Si", "Si", "Si", "Si", "Si", "Si", "Si", "Si", "Si", "Si", "Si", "Si", "Si", "Si", "Si", "Si", "Si", "Si", "Si", "Si", "Si", "Si", "Si", "Si", "Si", "Si", "Si", "Si", "Si", "Si", "Si", "Si", "Si", "Si", "Si", "Si", "Si", "Si", "Si", "Si", "Si", "Si", "Si", "Si", "Si", "Si", "Si", "Si", "Si", "Si", "Si", "Au", "Au", "Au", "Au", "Au", "Au", "Au", "Au", "In", "Au", "In", "In", "In", "In", "Au", "Au", "Au", "Au", "In", "Au", "Au", "Au", "Au", "Au", "Au", "Au", "Au", "Au", "Au", "Au", "In", "In", "In", "In", "In", "In", "Au", "Au", "Au", "Au", "Au", "Au", "Au", "Au", "Au", "Au", "Au", "Au", "Au", "Au", "Au", "Au", "Au", "Au", "In", "In", "In", "In", "In", "In", "Au", "Au", "Au", "Au", "Au", "Au"], "cartesian_positions_angstrom": [[2.879, 4.341, -18.125], [2.939, 9.465, -17.948], [6.773, 11.177, -18.132], [2.434, 14.151, -17.785], [6.476, 6.755, -17.121], [5.214, 14.104, -17.309], [1.792, 1.687, -17.252], [5.698, 3.928, -17.164], [6.701, 1.242, -16.956], [1.576, 7.159, -16.811], [1.837, 11.516, -16.411], [0.535, 4.468, -16.276], [4.63, 11.351, -16.24], [7.517, 9.357, -16.158], [4.132, 7.666, -15.922], [0.018, 13.594, -16.27], [3.572, 0.233, -15.616], [3.603, 3.733, -15.48], [5.828, 5.662, -14.536], [2.101, 9.538, -14.458], [5.61, 1.965, -14.4], [2.061, 13.451, -14.346], [2.02, 5.82, -14.361], [5.483, 13.454, -14.468], [5.406, 9.55, -14.316], [1.685, 2.017, -14.364], [5.779, 7.556, -12.981], [1.912, 15.408, -12.951], [5.739, 0.002, -12.987], [5.75, 11.551, -12.975], [1.96, 11.464, -12.973], [1.979, 7.719, -12.892], [5.788, 3.876, -12.904], [1.893, 3.916, -12.856], [7.697, 11.531, -11.654], [7.668, 15.377, -11.625], [0.004, 7.678, -11.616], [3.84, 0.033, -11.594], [3.901, 7.654, -11.56], [3.862, 11.528, -11.587], [7.673, 3.865, -11.522], [3.855, 3.857, -11.554], [7.694, 13.448, -10.264], [7.675, 9.616, -10.263], [0.001, 1.903, -10.225], [3.833, 13.473, -10.247], [3.853, 1.928, -10.203], [3.876, 9.604, -10.225], [0.005, 5.794, -10.192], [3.838, 5.762, -10.177], [1.915, 13.467, -8.877], [1.921, 9.608, -8.893], [5.768, 13.456, -8.887], [5.778, 1.917, -8.85], [1.921, 1.92, -8.852], [5.783, 9.618, -8.852], [5.772, 5.778, -8.835], [1.918, 5.773, -8.823], [1.922, 11.536, -7.517], [5.773, 15.373, -7.5], [1.922, 15.38, -7.494], [5.779, 3.843, -7.487], [5.771, 11.545, -7.499], [1.918, 3.84, -7.481], [1.919, 7.707, -7.489], [5.771, 7.701, -7.48], [3.843, 11.538, -6.135], [3.849, -0.004, -6.13], [3.849, 3.845, -6.126], [3.844, 7.698, -6.123], [0.004, 11.54, -6.134], [0.0, -0.002, -6.127], [0.001, 3.845, -6.117], [0.001, 7.695, -6.12], [3.846, 13.462, -4.76], [3.846, 1.923, -4.76], [3.846, 5.77, -4.76], [3.846, 9.616, -4.76], [0.0, 13.462, -4.76], [0.0, 1.923, -4.76], [0.0, 5.77, -4.76], [0.0, 9.616, -4.76], [5.77, 9.616, -3.4], [5.77, 13.462, -3.4], [5.77, 1.923, -3.4], [5.77, 5.77, -3.4], [1.923, 9.616, -3.4], [1.923, 13.462, -3.4], [1.923, 1.923, -3.4], [1.923, 5.77, -3.4], [5.77, 11.539, -2.04], [5.77, 15.386, -2.04], [5.77, 3.846, -2.04], [5.77, 7.693, -2.04], [1.923, 11.539, -2.04], [1.923, 15.386, -2.04], [1.923, 3.846, -2.04], [1.923, 7.693, -2.04], [0.0, 7.693, -0.68], [0.0, 11.539, -0.68], [0.0, 0.0, -0.68], [0.0, 3.846, -0.68], [3.846, 7.693, -0.68], [3.846, 11.539, -0.68], [3.846, 0.0, -0.68], [3.846, 3.846, -0.68], [0.0, 9.616, 0.68], [0.0, 13.462, 0.68], [0.0, 1.923, 0.68], [0.0, 5.77, 0.68], [3.846, 9.616, 0.68], [3.846, 13.462, 0.68], [3.846, 1.923, 0.68], [3.846, 5.77, 0.68], [1.923, 5.77, 2.04], [1.923, 9.616, 2.04], [1.923, 13.462, 2.04], [1.923, 1.923, 2.04], [5.77, 5.77, 2.04], [5.77, 9.616, 2.04], [5.77, 13.462, 2.04], [5.77, 1.923, 2.04], [1.923, 7.693, 3.4], [1.923, 11.539, 3.4], [1.923, 15.386, 3.4], [1.923, 3.846, 3.4], [5.77, 7.693, 3.4], [5.77, 11.539, 3.4], [5.77, 15.386, 3.4], [5.77, 3.846, 3.4], [3.846, 3.846, 4.76], [3.846, 7.693, 4.76], [3.846, 11.539, 4.76], [3.846, 0.0, 4.76], [0.0, 3.846, 4.76], [0.0, 7.693, 4.76], [0.0, 11.539, 4.76], [0.0, 0.0, 4.76], [3.855, 5.768, 6.142], [3.849, 9.611, 6.138], [3.833, 13.46, 6.118], [3.849, 1.929, 6.12], [7.702, 5.769, 6.138], [7.699, 9.61, 6.129], [7.684, 13.467, 6.112], [-0.021, 1.921, 6.122], [1.913, 1.919, 7.452], [5.761, 13.488, 7.468], [1.905, 13.438, 7.477], [5.782, 9.592, 7.496], [1.922, 9.597, 7.512], [1.931, 5.78, 7.519], [5.784, 5.741, 7.517], [5.757, 1.932, 7.514], [5.768, 11.558, 8.792], [1.908, 15.38, 8.794], [1.909, 3.82, 8.831], [1.88, 11.526, 8.867], [5.796, 7.665, 8.875], [1.952, 7.694, 8.925], [5.713, 0.005, 8.871], [5.784, 3.83, 8.927], [3.85, 11.586, 10.128], [7.683, -0.009, 10.132], [7.63, 11.536, 10.223], [0.011, 7.664, 10.272], [3.902, 7.685, 10.262], [3.801, 3.79, 10.212], [0.047, 3.838, 10.274], [3.769, 0.006, 10.221], [4.388, 9.698, 11.533], [0.217, 13.508, 11.592], [3.978, 13.436, 11.623], [3.585, 5.702, 11.661], [0.492, 1.847, 11.641], [7.432, 9.614, 11.708], [0.101, 5.753, 11.766], [3.593, 1.902, 11.729], [5.897, 11.834, 13.067], [2.146, 15.185, 13.04], [2.121, 10.162, 13.066], [5.565, 6.82, 13.234], [5.864, 2.915, 13.008], [1.999, 3.848, 13.16], [0.537, 7.71, 13.706], [0.956, 12.65, 14.099], [4.707, 14.403, 14.126], [4.738, 9.254, 14.271], [7.266, -0.028, 13.927], [3.014, 6.452, 14.323], [7.252, 4.816, 14.512], [3.613, 1.681, 14.621], [3.579, 11.798, 14.957], [7.386, 10.146, 14.904], [2.329, 8.975, 15.75], [2.43, 14.309, 15.871], [2.512, 4.017, 15.847], [6.301, 7.45, 15.956], [6.302, 12.672, 15.9], [6.503, 2.078, 15.656], [1.253, 6.509, 16.608], [1.288, 11.699, 16.814], [1.411, 1.427, 16.541], [5.202, 10.093, 16.902], [5.209, 15.144, 16.813], [5.146, 4.881, 16.461], [0.19, 9.132, 17.707], [0.188, 14.219, 17.734], [0.051, 3.986, 17.429], [3.968, 7.444, 17.584], [4.014, 12.581, 17.798], [4.156, 2.313, 17.52], [6.728, 6.493, 18.628], [6.704, 11.661, 18.827], [6.826, 1.364, 18.588], [2.895, 9.976, 18.536], [2.912, 15.164, 18.617], [2.958, 4.936, 18.482], [5.697, 8.978, 19.543], [5.647, 14.214, 19.623], [5.662, 3.924, 19.475], [1.816, 7.401, 19.534], [1.752, 12.511, 19.606], [1.783, 2.366, 19.262], [4.508, 6.473, 20.466], [4.356, 11.721, 20.636], [4.522, 1.439, 20.438], [0.706, 9.994, 20.453], [0.663, 15.133, 20.531], [0.577, 4.871, 20.282], [3.404, 9.093, 21.288], [3.28, 14.233, 21.368], [3.202, 4.042, 21.175], [7.549, 7.373, 21.634], [7.301, 12.648, 21.575], [7.191, 2.317, 21.357]]}}, {"contact_face": "(011)", "contact_strains_percent": [-1.2, -6.9], "area_angstrom2": 103.6, "formula": "Au60In18Si126", "electron_barrier_eV": 0.75, "hole_barrier_eV": 0.37, "interface_energy_J_per_m2": 0.31, "k_mesh": [4, 2, 1], "largest_force_eV_per_angstrom": 0.082, "relaxation_settled": true, "thickest_mixed_layer_angstrom": 0.0, "contact_atoms": 78, "contact_atoms_over_3.6_angstrom_from_the_semiconductors": 54, "structure_from_the_learned_potential": {"lattice_angstrom": [[3.846, 7.693, 0.0], [-11.539, 3.846, 0.0], [-6.337, -2.015, 39.625]], "species": ["Au", "Au", "Au", "In", "In", "In", "In", "In", "In", "Au", "Au", "Au", "Au", "Au", "Au", "Au", "Au", "Au", "Au", "Au", "Au", "Si", "Si", "Si", "Si", "Si", "Si", "Si", "Si", "Si", "Si", "Si", "Si", "Si", "Si", "Si", "Si", "Si", "Si", "Si", "Si", "Si", "Si", "Si", "Si", "Si", "Si", "Si", "Si", "Si", "Si", "Si", "Si", "Si", "Si", "Si", "Si", "Si", "Si", "Si", "Si", "Si", "Si", "Si", "Si", "Si", "Si", "Si", "Si", "Si", "Si", "Si", "Si", "Si", "Si", "Si", "Si", "Si", "Si", "Si", "Si", "Si", "Si", "Si", "Si", "Si", "Si", "Si", "Si", "Si", "Si", "Si", "Si", "Si", "Si", "Si", "Si", "Si", "Si", "Si", "Si", "Si", "Si", "Si", "Si", "Si", "Si", "Si", "Si", "Si", "Si", "Si", "Si", "Si", "Si", "Si", "Si", "Si", "Si", "Si", "Si", "Si", "Si", "Si", "Si", "Si", "Si", "Si", "Si", "Si", "Si", "Si", "Si", "Si", "Si", "Si", "Si", "Si", "Si", "Si", "Si", "Si", "Si", "Si", "Si", "Si", "Si", "Au", "Au", "Au", "Au", "Au", "Au", "Au", "Au", "Au", "Au", "Au", "Au", "In", "In", "In", "In", "In", "In", "Au", "Au", "Au", "Au", "Au", "Au", "Au", "Au", "Au", "Au", "Au", "Au", "Au", "Au", "Au", "Au", "Au", "Au", "In", "In", "In", "In", "In", "In", "Au", "Au", "Au", "Au", "Au", "Au", "Au", "Au", "Au", "Au", "Au", "Au", "Au", "Au", "Au"], "cartesian_positions_angstrom": [[1.039, 4.465, -14.727], [-7.951, 4.516, -14.597], [-1.436, 8.347, -14.425], [1.178, 7.301, -14.361], [-7.749, 7.256, -14.328], [-5.123, 3.408, -14.253], [-3.818, 6.761, -14.156], [-6.437, 10.61, -13.966], [-1.721, 2.804, -13.654], [-3.892, 9.538, -13.569], [-10.494, 5.765, -13.503], [-1.342, 5.625, -13.456], [2.697, 5.684, -12.792], [-5.86, 5.636, -12.687], [-3.626, 3.876, -11.773], [-0.321, 7.66, -11.759], [0.192, 3.934, -11.726], [-7.73, 3.809, -11.66], [0.09, 0.154, -11.579], [-4.105, 7.671, -11.523], [-7.499, 7.564, -11.472], [-3.809, 1.91, -10.369], [-0.032, 5.8, -10.246], [-7.787, 9.661, -10.272], [-3.877, 5.703, -10.178], [-3.856, 9.628, -10.186], [0.094, 2.077, -10.188], [-7.61, 5.62, -10.111], [-5.713, 1.94, -8.913], [-1.913, 1.948, -8.93], [-5.82, 9.626, -8.891], [-1.93, 5.77, -8.865], [1.88, 5.813, -8.861], [-9.567, 5.79, -8.813], [-5.729, 5.712, -8.754], [-1.915, 7.71, -7.52], [-1.927, 3.842, -7.507], [1.923, 7.736, -7.508], [-5.773, 7.705, -7.489], [-9.631, 3.841, -7.482], [1.932, 3.885, -7.48], [-5.751, 3.791, -7.44], [-0.011, 0.004, -6.124], [-0.004, 3.845, -6.132], [-7.699, 3.834, -6.12], [-7.688, 7.702, -6.119], [0.0, 7.701, -6.137], [-3.826, 3.836, -6.109], [-3.838, 7.702, -6.139], [0.0, 1.923, -4.76], [0.0, 5.77, -4.76], [-7.693, 5.77, -4.76], [-7.693, 9.616, -4.76], [-3.846, 1.923, -4.76], [-3.846, 5.77, -4.76], [-3.846, 9.616, -4.76], [-5.77, 9.616, -3.4], [-9.616, 5.77, -3.4], [-5.77, 1.923, -3.4], [-5.77, 5.77, -3.4], [1.923, 5.77, -3.4], [-1.923, 1.923, -3.4], [-1.923, 5.77, -3.4], [-9.616, 3.846, -2.04], [-9.616, 7.693, -2.04], [-5.77, 3.846, -2.04], [-5.77, 7.693, -2.04], [1.923, 7.693, -2.04], [-1.923, 3.846, -2.04], [-1.923, 7.693, -2.04], [-3.846, 7.693, -0.68], [-7.693, 3.846, -0.68], [0.0, 7.693, -0.68], [-3.846, 3.846, -0.68], [-7.693, 7.693, -0.68], [0.0, 0.0, -0.68], [0.0, 3.846, -0.68], [-3.846, 9.616, 0.68], [-7.693, 5.77, 0.68], [-3.846, 1.923, 0.68], [-3.846, 5.77, 0.68], [-7.693, 9.616, 0.68], [0.0, 1.923, 0.68], [0.0, 5.77, 0.68], [-1.923, 5.77, 2.04], [-5.77, 1.923, 2.04], [1.923, 5.77, 2.04], [-1.923, 1.923, 2.04], [-5.77, 5.77, 2.04], [-5.77, 9.616, 2.04], [-9.616, 5.77, 2.04], [-1.923, 7.693, 3.4], [-5.77, 3.846, 3.4], [1.923, 7.693, 3.4], [-1.923, 3.846, 3.4], [-5.77, 7.693, 3.4], [-9.616, 3.846, 3.4], [-9.616, 7.693, 3.4], [0.0, 3.846, 4.76], [0.0, 7.693, 4.76], [-7.693, 7.693, 4.76], [0.0, 0.0, 4.76], [-3.846, 3.846, 4.76], [-3.846, 7.693, 4.76], [-7.693, 3.846, 4.76], [-0.001, 5.769, 6.125], [-3.846, 1.923, 6.119], [-7.698, 9.618, 6.116], [0.006, 1.922, 6.126], [-3.851, 5.768, 6.131], [-3.851, 9.617, 6.118], [-7.695, 5.766, 6.129], [-5.771, 1.927, 7.475], [-1.921, 1.911, 7.479], [-5.779, 9.623, 7.474], [1.923, 5.759, 7.487], [-1.923, 5.77, 7.492], [-5.776, 5.757, 7.499], [-9.615, 5.76, 7.501], [-5.794, 7.705, 8.827], [-1.916, 7.709, 8.844], [1.933, 7.681, 8.849], [-1.93, 3.83, 8.842], [-9.616, 7.689, 8.863], [-9.62, 3.83, 8.868], [-5.778, 3.826, 8.872], [-3.868, 7.75, 10.161], [0.014, 7.696, 10.208], [-0.014, 3.808, 10.209], [-3.84, 3.835, 10.219], [-7.689, 7.697, 10.232], [-7.696, 11.489, 10.238], [-7.705, 3.818, 10.25], [-3.885, 5.832, 11.481], [-0.05, 5.749, 11.541], [0.047, 1.876, 11.585], [-3.794, 1.911, 11.615], [-7.687, 5.765, 11.585], [-7.697, 9.585, 11.659], [-3.904, 9.59, 11.644], [-2.004, 5.926, 12.84], [1.833, 5.618, 12.912], [-1.912, 9.606, 12.907], [-5.742, 5.84, 12.901], [-1.828, 1.879, 12.988], [-9.581, 5.735, 12.971], [-5.804, 9.611, 13.102], [-5.5, 3.871, 14.239], [-2.111, 3.97, 14.189], [1.848, 7.545, 14.298], [-1.878, 7.741, 14.387], [1.725, 3.761, 14.444], [-9.28, 3.869, 14.479], [-6.066, 7.65, 14.502], [-3.74, 5.906, 15.389], [-0.754, 2.017, 15.511], [-8.225, 5.918, 16.132], [0.855, 5.78, 16.205], [-5.704, 2.01, 16.294], [-7.92, 8.744, 16.404], [0.68, 8.63, 16.671], [-5.769, 4.785, 16.872], [-4.481, 8.144, 16.937], [-1.841, 4.292, 17.042], [-10.763, 4.242, 17.058], [-8.157, 3.199, 17.146], [-1.659, 7.034, 17.327], [0.926, 3.228, 17.434], [-6.616, 6.907, 18.466], [2.381, 6.914, 18.361], [-4.016, 3.109, 18.428], [-1.387, 2.031, 18.85], [-3.894, 5.934, 18.893], [-6.454, 9.691, 18.756], [-8.976, 5.324, 19.124], [-0.052, 5.408, 19.11], [-2.687, 9.218, 19.064], [-8.93, 8.168, 19.538], [0.032, 8.192, 19.632], [-6.317, 4.298, 19.735], [-11.28, 4.145, 20.463], [-2.282, 4.185, 20.557], [-4.845, 8.014, 20.608], [0.416, 3.114, 20.872], [-2.147, 6.985, 20.939], [-8.566, 3.086, 20.897], [1.607, 6.388, 21.392], [-4.807, 2.564, 21.453], [-7.367, 6.446, 21.44], [-2.104, 1.49, 21.771], [-4.652, 5.383, 21.868], [-7.235, 9.205, 21.729], [-9.617, 5.243, 22.601], [-0.569, 5.182, 22.698], [-3.15, 9.056, 22.799], [-0.487, 7.968, 23.232], [-6.946, 4.206, 23.206], [-9.398, 8.013, 23.288], [-0.499, -0.25, 23.447], [-2.999, 3.646, 23.474], [-5.62, 7.542, 23.598], [-0.374, 2.576, 23.912], [-2.922, 6.457, 23.948], [-5.463, 10.328, 23.858]]}, "structure_relaxed_in_r2scan": {"lattice_angstrom": [[3.846, 7.693, 0.0], [-11.539, 3.846, 0.0], [-6.335, -2.002, 39.55]], "species": ["Au", "Au", "Au", "In", "In", "In", "In", "In", "In", "Au", "Au", "Au", "Au", "Au", "Au", "Au", "Au", "Au", "Au", "Au", "Au", "Si", "Si", "Si", "Si", "Si", "Si", "Si", "Si", "Si", "Si", "Si", "Si", "Si", "Si", "Si", "Si", "Si", "Si", "Si", "Si", "Si", "Si", "Si", "Si", "Si", "Si", "Si", "Si", "Si", "Si", "Si", "Si", "Si", "Si", "Si", "Si", "Si", "Si", "Si", "Si", "Si", "Si", "Si", "Si", "Si", "Si", "Si", "Si", "Si", "Si", "Si", "Si", "Si", "Si", "Si", "Si", "Si", "Si", "Si", "Si", "Si", "Si", "Si", "Si", "Si", "Si", "Si", "Si", "Si", "Si", "Si", "Si", "Si", "Si", "Si", "Si", "Si", "Si", "Si", "Si", "Si", "Si", "Si", "Si", "Si", "Si", "Si", "Si", "Si", "Si", "Si", "Si", "Si", "Si", "Si", "Si", "Si", "Si", "Si", "Si", "Si", "Si", "Si", "Si", "Si", "Si", "Si", "Si", "Si", "Si", "Si", "Si", "Si", "Si", "Si", "Si", "Si", "Si", "Si", "Si", "Si", "Si", "Si", "Si", "Si", "Si", "Au", "Au", "Au", "Au", "Au", "Au", "Au", "Au", "Au", "Au", "Au", "Au", "In", "In", "In", "In", "In", "In", "Au", "Au", "Au", "Au", "Au", "Au", "Au", "Au", "Au", "Au", "Au", "Au", "Au", "Au", "Au", "Au", "Au", "Au", "In", "In", "In", "In", "In", "In", "Au", "Au", "Au", "Au", "Au", "Au", "Au", "Au", "Au", "Au", "Au", "Au", "Au", "Au", "Au"], "cartesian_positions_angstrom": [[1.075, 4.478, -14.712], [-7.933, 4.506, -14.566], [-1.413, 8.325, -14.422], [1.212, 7.34, -14.297], [-7.757, 7.254, -14.304], [-5.134, 3.378, -14.22], [-3.772, 6.779, -14.142], [-6.406, 10.647, -13.968], [-1.725, 2.852, -13.628], [-3.871, 9.535, -13.488], [-10.508, 5.769, -13.471], [-1.294, 5.644, -13.392], [2.738, 5.686, -12.811], [-5.872, 5.652, -12.727], [-3.831, 3.868, -11.742], [-0.243, 7.683, -11.741], [0.147, 3.904, -11.689], [-7.78, 3.842, -11.633], [0.108, 0.136, -11.562], [-4.106, 7.625, -11.499], [-7.475, 7.568, -11.461], [-3.809, 1.922, -10.325], [-0.049, 5.796, -10.242], [-7.782, 9.654, -10.248], [-3.884, 5.693, -10.125], [-3.862, 9.615, -10.208], [0.09, 2.052, -10.158], [-7.633, 5.641, -10.077], [-5.73, 1.934, -8.917], [-1.91, 1.947, -8.911], [-5.816, 9.619, -8.895], [-1.93, 5.758, -8.848], [1.871, 5.8, -8.872], [-9.58, 5.788, -8.79], [-5.747, 5.712, -8.737], [-1.919, 7.708, -7.521], [-1.927, 3.836, -7.492], [1.922, 7.727, -7.514], [-5.776, 7.708, -7.488], [-9.633, 3.832, -7.481], [1.931, 3.885, -7.475], [-5.762, 3.784, -7.44], [-0.015, 0.001, -6.126], [-0.003, 3.845, -6.126], [-7.705, 3.831, -6.118], [-7.689, 7.704, -6.116], [-0.0, 7.7, -6.14], [-3.833, 3.836, -6.108], [-3.84, 7.704, -6.138], [0.0, 1.923, -4.76], [0.0, 5.77, -4.76], [-7.693, 5.77, -4.76], [-7.693, 9.616, -4.76], [-3.846, 1.923, -4.76], [-3.846, 5.77, -4.76], [-3.846, 9.616, -4.76], [-5.77, 9.616, -3.4], [-9.616, 5.77, -3.4], [-5.77, 1.923, -3.4], [-5.77, 5.77, -3.4], [1.923, 5.77, -3.4], [-1.923, 1.923, -3.4], [-1.923, 5.77, -3.4], [-9.616, 3.846, -2.04], [-9.616, 7.693, -2.04], [-5.77, 3.846, -2.04], [-5.77, 7.693, -2.04], [1.923, 7.693, -2.04], [-1.923, 3.846, -2.04], [-1.923, 7.693, -2.04], [-3.846, 7.693, -0.68], [-7.693, 3.846, -0.68], [0.0, 7.693, -0.68], [-3.846, 3.846, -0.68], [-7.693, 7.693, -0.68], [0.0, 0.0, -0.68], [0.0, 3.846, -0.68], [-3.846, 9.616, 0.68], [-7.693, 5.77, 0.68], [-3.846, 1.923, 0.68], [-3.846, 5.77, 0.68], [-7.693, 9.616, 0.68], [0.0, 1.923, 0.68], [0.0, 5.77, 0.68], [-1.923, 5.77, 2.04], [-5.77, 1.923, 2.04], [1.923, 5.77, 2.04], [-1.923, 1.923, 2.04], [-5.77, 5.77, 2.04], [-5.77, 9.616, 2.04], [-9.616, 5.77, 2.04], [-1.923, 7.693, 3.4], [-5.77, 3.846, 3.4], [1.923, 7.693, 3.4], [-1.923, 3.846, 3.4], [-5.77, 7.693, 3.4], [-9.616, 3.846, 3.4], [-9.616, 7.693, 3.4], [0.0, 3.846, 4.76], [0.0, 7.693, 4.76], [-7.693, 7.693, 4.76], [0.0, 0.0, 4.76], [-3.846, 3.846, 4.76], [-3.846, 7.693, 4.76], [-7.693, 3.846, 4.76], [-0.004, 5.77, 6.127], [-3.843, 1.923, 6.119], [-7.701, 9.619, 6.119], [0.007, 1.922, 6.128], [-3.848, 5.768, 6.134], [-3.848, 9.618, 6.12], [-7.693, 5.766, 6.132], [-5.767, 1.933, 7.475], [-1.921, 1.911, 7.481], [-5.778, 9.628, 7.473], [1.92, 5.766, 7.489], [-1.922, 5.772, 7.501], [-5.772, 5.761, 7.504], [-9.614, 5.761, 7.506], [-5.787, 7.713, 8.83], [-1.912, 7.72, 8.844], [1.936, 7.687, 8.856], [-1.929, 3.827, 8.844], [-9.614, 7.694, 8.86], [-9.619, 3.831, 8.877], [-5.778, 3.828, 8.876], [-3.858, 7.76, 10.167], [0.014, 7.709, 10.211], [-0.011, 3.807, 10.206], [-3.84, 3.832, 10.222], [-7.688, 7.705, 10.223], [-7.696, 11.501, 10.25], [-7.7, 3.823, 10.258], [-3.874, 5.833, 11.469], [-0.041, 5.752, 11.522], [0.053, 1.892, 11.605], [-3.8, 1.92, 11.628], [-7.687, 5.779, 11.576], [-7.706, 9.59, 11.651], [-3.892, 9.6, 11.657], [-1.988, 5.901, 12.812], [1.828, 5.641, 12.892], [-1.908, 9.617, 12.942], [-5.736, 5.846, 12.861], [-1.834, 1.883, 12.981], [-9.566, 5.743, 12.974], [-5.81, 9.602, 13.075], [-5.509, 3.913, 14.234], [-2.139, 3.97, 14.194], [1.813, 7.557, 14.296], [-1.828, 7.699, 14.37], [1.773, 3.788, 14.423], [-9.362, 3.855, 14.472], [-5.863, 7.653, 14.496], [-3.74, 5.897, 15.448], [-0.804, 2.008, 15.546], [-8.273, 5.902, 16.094], [0.875, 5.772, 16.203], [-5.734, 2.005, 16.228], [-7.915, 8.696, 16.399], [0.648, 8.586, 16.709], [-5.815, 4.762, 16.885], [-4.467, 8.169, 16.939], [-1.842, 4.287, 17.04], [-10.802, 4.204, 17.027], [-8.185, 3.222, 17.156], [-1.675, 7.032, 17.307], [0.88, 3.21, 17.44], [-6.637, 6.896, 18.46], [2.378, 6.909, 18.382], [-4.023, 3.109, 18.397], [-1.453, 2.003, 18.883], [-3.95, 5.925, 18.911], [-6.498, 9.664, 18.729], [-8.974, 5.327, 19.066], [-0.054, 5.425, 19.064], [-2.704, 9.215, 18.993], [-8.962, 8.142, 19.566], [-0.015, 8.189, 19.681], [-6.324, 4.265, 19.744], [-11.245, 4.158, 20.402], [-2.286, 4.21, 20.508], [-4.838, 8.052, 20.565], [0.376, 3.106, 20.852], [-2.198, 6.988, 20.929], [-8.608, 3.105, 20.878], [1.657, 6.393, 21.362], [-4.766, 2.582, 21.437], [-7.324, 6.435, 21.417], [-2.104, 1.474, 21.789], [-4.689, 5.377, 21.894], [-7.244, 9.179, 21.741], [-9.609, 5.273, 22.549], [-0.524, 5.19, 22.611], [-3.118, 9.087, 22.732], [-0.489, 7.953, 23.227], [-6.954, 4.21, 23.217], [-9.385, 8.012, 23.301], [-0.445, -0.235, 23.394], [-2.935, 3.682, 23.408], [-5.576, 7.571, 23.573], [-0.365, 2.58, 23.898], [-2.916, 6.467, 23.892], [-5.443, 10.34, 23.831]]}}, {"contact_face": "(001)", "contact_strains_percent": [3.5, 0.3], "area_angstrom2": 118.4, "formula": "Au68In24Si144", "electron_barrier_eV": 0.74, "hole_barrier_eV": 0.38, "interface_energy_J_per_m2": 0.56, "k_mesh": [4, 2, 1], "largest_force_eV_per_angstrom": 0.043, "relaxation_settled": true, "thickest_mixed_layer_angstrom": 0.0, "contact_atoms": 92, "contact_atoms_over_3.6_angstrom_from_the_semiconductors": 66, "structure_from_the_learned_potential": {"lattice_angstrom": [[-7.693, 0.0, 0.0], [-3.846, -15.386, 0.0], [-0.788, -1.758, 39.987]], "species": ["Au", "Au", "Au", "In", "Au", "In", "In", "In", "In", "In", "In", "In", "Au", "Au", "Au", "Au", "Au", "Au", "Au", "Au", "Au", "Au", "Au", "Si", "Si", "Si", "Si", "Si", "Si", "Si", "Si", "Si", "Si", "Si", "Si", "Si", "Si", "Si", "Si", "Si", "Si", "Si", "Si", "Si", "Si", "Si", "Si", "Si", "Si", "Si", "Si", "Si", "Si", "Si", "Si", "Si", "Si", "Si", "Si", "Si", "Si", "Si", "Si", "Si", "Si", "Si", "Si", "Si", "Si", "Si", "Si", "Si", "Si", "Si", "Si", "Si", "Si", "Si", "Si", "Si", "Si", "Si", "Si", "Si", "Si", "Si", "Si", "Si", "Si", "Si", "Si", "Si", "Si", "Si", "Si", "Si", "Si", "Si", "Si", "Si", "Si", "Si", "Si", "Si", "Si", "Si", "Si", "Si", "Si", "Si", "Si", "Si", "Si", "Si", "Si", "Si", "Si", "Si", "Si", "Si", "Si", "Si", "Si", "Si", "Si", "Si", "Si", "Si", "Si", "Si", "Si", "Si", "Si", "Si", "Si", "Si", "Si", "Si", "Si", "Si", "Si", "Si", "Si", "Si", "Si", "Si", "Si", "Si", "Si", "Si", "Si", "Si", "Si", "Si", "Si", "Si", "Si", "Si", "Si", "Si", "Si", "Si", "Si", "Si", "Si", "Si", "Si", "Au", "Au", "Au", "Au", "Au", "Au", "Au", "Au", "In", "In", "Au", "In", "In", "In", "In", "In", "Au", "In", "Au", "Au", "Au", "Au", "Au", "Au", "Au", "Au", "Au", "Au", "Au", "Au", "Au", "Au", "Au", "Au", "Au", "Au", "Au", "In", "In", "In", "In", "Au", "Au", "Au", "Au", "Au", "Au", "Au", "Au", "In", "In", "In", "In", "Au", "Au", "Au", "Au", "Au", "Au", "Au", "Au", "Au", "Au", "Au", "Au", "Au", "Au", "Au", "Au"], "cartesian_positions_angstrom": [[-8.568, -11.435, -16.164], [-3.977, -7.579, -16.188], [-5.855, -15.327, -16.0], [-6.283, -9.472, -15.98], [-7.026, -3.376, -15.89], [-1.71, -5.767, -15.74], [-3.293, -13.166, -15.777], [-4.666, -1.79, -15.528], [-5.745, -5.422, -14.217], [-9.93, -9.203, -14.286], [-6.953, -13.206, -14.284], [-0.959, -2.319, -13.94], [-9.331, -14.711, -13.901], [-7.676, -7.585, -13.809], [-3.523, -3.738, -13.74], [-4.911, -8.683, -13.709], [-9.542, -11.839, -13.571], [-4.359, -15.022, -13.584], [-3.106, -0.642, -13.374], [-4.671, -11.862, -13.49], [-8.408, -4.924, -13.15], [-3.03, -6.597, -13.239], [-7.048, -10.419, -13.17], [-4.559, -3.822, -11.554], [-4.552, 0.004, -11.503], [-10.858, -15.342, -11.513], [-6.976, -7.687, -11.479], [-7.01, -3.841, -11.459], [-4.506, -7.705, -11.435], [-3.255, -11.55, -11.47], [-8.364, -11.529, -11.384], [-3.959, -5.722, -10.247], [-7.593, -1.894, -10.26], [-3.999, -1.926, -10.242], [-7.779, -13.483, -10.23], [-7.685, -9.579, -10.212], [-7.576, -5.758, -10.201], [-3.811, -9.609, -10.218], [-3.709, -13.467, -10.192], [-1.942, -1.914, -9.021], [-1.929, -5.738, -8.985], [-5.756, -13.487, -8.971], [-5.748, -9.722, -8.857], [-9.602, -9.49, -8.831], [-5.797, -1.924, -8.736], [-5.757, -5.784, -8.726], [-9.584, -13.44, -8.721], [-1.933, -3.82, -7.584], [-1.926, -0.02, -7.575], [-5.76, -11.616, -7.498], [-1.926, -7.592, -7.489], [-5.759, -7.766, -7.475], [-9.596, -11.457, -7.47], [-5.782, -3.854, -7.403], [-5.768, 0.009, -7.407], [-3.814, -0.004, -6.125], [-7.676, -11.538, -6.119], [-7.692, -7.69, -6.126], [-0.032, -0.002, -6.128], [-3.839, -11.54, -6.126], [-3.841, -7.692, -6.117], [-3.82, -3.841, -6.129], [-7.738, -3.844, -6.127], [-7.693, -13.462, -4.76], [-7.693, -9.616, -4.76], [-7.693, -5.77, -4.76], [-3.846, -13.462, -4.76], [-3.846, -9.616, -4.76], [-3.846, -5.77, -4.76], [-3.846, -1.923, -4.76], [-7.693, -1.923, -4.76], [-1.923, -1.923, -3.4], [-5.77, -13.462, -3.4], [-5.77, -9.616, -3.4], [-5.77, -1.923, -3.4], [-9.616, -13.462, -3.4], [-9.616, -9.616, -3.4], [-1.923, -5.77, -3.4], [-5.77, -5.77, -3.4], [-1.923, 0.0, -2.04], [-5.77, -11.539, -2.04], [-5.77, -7.693, -2.04], [-5.77, 0.0, -2.04], [-9.616, -11.539, -2.04], [-9.616, -7.693, -2.04], [-1.923, -3.846, -2.04], [-5.77, -3.846, -2.04], [-7.693, -3.846, -0.68], [0.0, 0.0, -0.68], [-3.846, -11.539, -0.68], [-3.846, -3.846, -0.68], [-3.846, 0.0, -0.68], [-7.693, -11.539, -0.68], [-7.693, -7.693, -0.68], [-3.846, -7.693, -0.68], [-7.693, -1.923, 0.68], [-3.846, -13.462, 0.68], [-3.846, -9.616, 0.68], [-3.846, -1.923, 0.68], [-7.693, -13.462, 0.68], [-7.693, -9.616, 0.68], [-7.693, -5.77, 0.68], [-3.846, -5.77, 0.68], [-5.77, -5.77, 2.04], [-5.77, -1.923, 2.04], [-9.616, -13.462, 2.04], [-1.923, -5.77, 2.04], [-1.923, -1.923, 2.04], [-5.77, -13.462, 2.04], [-5.77, -9.616, 2.04], [-9.616, -9.616, 2.04], [-5.77, -3.846, 3.4], [-5.77, 0.0, 3.4], [-9.616, -11.539, 3.4], [-1.923, -3.846, 3.4], [-1.923, 0.0, 3.4], [-5.77, -11.539, 3.4], [-5.77, -7.693, 3.4], [-9.616, -7.693, 3.4], [-3.846, -7.693, 4.76], [-3.846, -3.846, 4.76], [-3.846, 0.0, 4.76], [-7.693, -7.693, 4.76], [-7.693, -3.846, 4.76], [0.0, 0.0, 4.76], [-3.846, -11.539, 4.76], [-7.693, -11.539, 4.76], [-3.887, -5.776, 6.117], [-3.854, -1.922, 6.125], [-7.691, -13.459, 6.131], [-7.661, -5.769, 6.124], [-7.694, -1.924, 6.122], [-3.85, -13.462, 6.129], [-3.878, -9.614, 6.128], [-7.652, -9.622, 6.121], [-1.933, -5.768, 7.388], [-9.606, -9.638, 7.395], [-1.926, -1.843, 7.476], [-9.618, -13.536, 7.49], [-5.778, -2.01, 7.494], [-5.769, -13.38, 7.503], [-5.769, -5.793, 7.571], [-5.771, -9.612, 7.578], [-1.947, -3.841, 8.707], [-9.613, -7.705, 8.707], [-9.622, -11.55, 8.747], [-5.764, -0.118, 8.852], [-5.768, -15.272, 8.863], [-5.769, -3.877, 8.975], [-5.785, -7.703, 8.991], [-5.762, -11.524, 8.996], [-7.824, -3.886, 10.171], [-7.684, -0.028, 10.231], [-3.732, -7.73, 10.18], [-3.848, -0.031, 10.239], [-3.737, -3.834, 10.233], [-7.807, -11.539, 10.226], [-7.818, -7.677, 10.248], [-3.738, -11.523, 10.28], [-0.688, -1.967, 11.384], [-3.237, -5.808, 11.43], [-10.78, -13.52, 11.44], [-8.278, -13.492, 11.487], [-3.117, -1.917, 11.493], [-8.436, -9.633, 11.491], [-8.465, -5.737, 11.525], [-3.184, -9.588, 11.563], [-4.472, -12.034, 12.942], [-7.258, -7.967, 12.993], [-4.809, -6.251, 13.236], [-6.874, -13.561, 13.469], [-7.649, -2.258, 13.623], [-4.268, -9.204, 13.7], [-9.758, -13.553, 13.716], [-7.6, -5.24, 13.767], [-6.851, -10.685, 13.645], [-5.157, -3.494, 13.856], [-3.046, -1.67, 13.893], [-4.489, -15.025, 14.133], [-2.238, -7.154, 14.098], [-3.123, -11.176, 15.439], [-1.514, -3.662, 15.605], [-8.153, -15.121, 15.57], [-8.551, -9.181, 15.552], [-6.122, -7.323, 15.594], [-3.761, -5.405, 15.831], [-5.504, -13.015, 15.844], [-6.741, -1.435, 16.1], [-5.815, -10.125, 16.309], [-8.733, -6.359, 16.589], [-4.211, -2.651, 16.555], [-10.523, -13.915, 16.488], [-3.535, -8.37, 16.51], [-6.519, -4.487, 16.466], [-1.873, -0.977, 16.529], [-8.176, -12.024, 15.885], [-4.274, -12.02, 18.144], [-7.354, -8.361, 18.166], [-2.679, -4.523, 18.375], [-5.335, -0.541, 18.376], [-9.6, -10.258, 18.064], [-5.072, -6.434, 18.256], [-8.069, -2.765, 18.333], [-6.872, -14.193, 18.037], [-2.36, -7.374, 18.997], [-5.34, -3.544, 19.03], [-4.23, -15.145, 18.773], [-7.023, -11.315, 18.724], [-4.695, -9.284, 19.006], [-7.725, -5.522, 19.168], [-2.886, -1.724, 19.27], [-9.347, -13.059, 18.952], [-8.538, -9.302, 20.656], [-3.926, -5.51, 20.802], [-6.717, -1.647, 20.684], [-5.569, -13.244, 20.498], [-3.144, -11.205, 20.653], [-6.268, -7.453, 20.783], [-1.518, -3.522, 21.108], [-7.987, -15.077, 20.877], [-5.921, -10.382, 21.353], [-8.946, -6.402, 21.713], [-4.202, -2.801, 21.779], [-10.682, -14.18, 21.382], [-3.497, -8.315, 21.491], [-6.575, -4.468, 21.59], [-1.524, -0.577, 21.629], [-8.171, -12.217, 21.433], [-4.276, -12.136, 23.089], [-7.525, -8.37, 23.326], [-3.017, -4.836, 23.551], [-5.396, -0.664, 23.23], [-9.648, -10.241, 23.196], [-5.287, -6.52, 23.276], [-7.784, -2.329, 23.464], [-6.539, -13.904, 23.32]]}, "structure_relaxed_in_r2scan": {"lattice_angstrom": [[-7.693, 0.0, 0.0], [-3.846, -15.386, 0.0], [-0.813, -1.716, 39.905]], "species": ["Au", "Au", "Au", "In", "Au", "In", "In", "In", "In", "In", "In", "In", "Au", "Au", "Au", "Au", "Au", "Au", "Au", "Au", "Au", "Au", "Au", "Si", "Si", "Si", "Si", "Si", "Si", "Si", "Si", "Si", "Si", "Si", "Si", "Si", "Si", "Si", "Si", "Si", "Si", "Si", "Si", "Si", "Si", "Si", "Si", "Si", "Si", "Si", "Si", "Si", "Si", "Si", "Si", "Si", "Si", "Si", "Si", "Si", "Si", "Si", "Si", "Si", "Si", "Si", "Si", "Si", "Si", "Si", "Si", "Si", "Si", "Si", "Si", "Si", "Si", "Si", "Si", "Si", "Si", "Si", "Si", "Si", "Si", "Si", "Si", "Si", "Si", "Si", "Si", "Si", "Si", "Si", "Si", "Si", "Si", "Si", "Si", "Si", "Si", "Si", "Si", "Si", "Si", "Si", "Si", "Si", "Si", "Si", "Si", "Si", "Si", "Si", "Si", "Si", "Si", "Si", "Si", "Si", "Si", "Si", "Si", "Si", "Si", "Si", "Si", "Si", "Si", "Si", "Si", "Si", "Si", "Si", "Si", "Si", "Si", "Si", "Si", "Si", "Si", "Si", "Si", "Si", "Si", "Si", "Si", "Si", "Si", "Si", "Si", "Si", "Si", "Si", "Si", "Si", "Si", "Si", "Si", "Si", "Si", "Si", "Si", "Si", "Si", "Si", "Si", "Au", "Au", "Au", "Au", "Au", "Au", "Au", "Au", "In", "In", "Au", "In", "In", "In", "In", "In", "Au", "In", "Au", "Au", "Au", "Au", "Au", "Au", "Au", "Au", "Au", "Au", "Au", "Au", "Au", "Au", "Au", "Au", "Au", "Au", "Au", "In", "In", "In", "In", "Au", "Au", "Au", "Au", "Au", "Au", "Au", "Au", "In", "In", "In", "In", "Au", "Au", "Au", "Au", "Au", "Au", "Au", "Au", "Au", "Au", "Au", "Au", "Au", "Au", "Au", "Au"], "cartesian_positions_angstrom": [[-8.507, -11.524, -16.204], [-4.037, -7.636, -16.21], [-5.833, -15.326, -16.002], [-6.307, -9.428, -15.956], [-7.045, -3.413, -15.96], [-1.788, -5.832, -15.722], [-3.264, -13.169, -15.769], [-4.668, -1.852, -15.543], [-5.742, -5.41, -14.184], [-9.865, -9.213, -14.277], [-6.893, -13.198, -14.287], [-0.996, -2.291, -14.067], [-9.367, -14.76, -13.962], [-7.611, -7.588, -13.776], [-3.536, -3.717, -13.719], [-4.853, -8.752, -13.681], [-9.485, -11.874, -13.597], [-4.381, -15.025, -13.569], [-3.135, -0.602, -13.414], [-4.584, -11.771, -13.574], [-8.419, -4.889, -13.19], [-3.069, -6.586, -13.234], [-7.01, -10.47, -13.157], [-4.577, -3.824, -11.541], [-4.578, -0.0, -11.522], [-10.86, -15.345, -11.514], [-6.979, -7.67, -11.438], [-7.03, -3.872, -11.448], [-4.531, -7.695, -11.42], [-3.239, -11.544, -11.482], [-8.394, -11.513, -11.358], [-3.967, -5.722, -10.231], [-7.602, -1.902, -10.271], [-4.011, -1.921, -10.247], [-7.788, -13.489, -10.248], [-7.679, -9.576, -10.193], [-7.587, -5.76, -10.157], [-3.815, -9.603, -10.228], [-3.714, -13.463, -10.207], [-1.95, -1.917, -9.021], [-1.945, -5.74, -8.956], [-5.762, -13.484, -8.98], [-5.742, -9.729, -8.85], [-9.611, -9.494, -8.829], [-5.807, -1.929, -8.742], [-5.753, -5.788, -8.701], [-9.59, -13.442, -8.734], [-1.935, -3.815, -7.58], [-1.93, -0.016, -7.587], [-5.76, -11.623, -7.497], [-1.932, -7.602, -7.48], [-5.76, -7.774, -7.473], [-9.597, -11.467, -7.479], [-5.783, -3.848, -7.397], [-5.776, 0.006, -7.414], [-3.816, -0.005, -6.13], [-7.679, -11.538, -6.12], [-7.692, -7.691, -6.123], [-0.04, -0.001, -6.13], [-3.837, -11.542, -6.127], [-3.845, -7.693, -6.111], [-3.819, -3.84, -6.124], [-7.741, -3.843, -6.123], [-7.693, -13.462, -4.76], [-7.693, -9.616, -4.76], [-7.693, -5.77, -4.76], [-3.846, -13.462, -4.76], [-3.846, -9.616, -4.76], [-3.846, -5.77, -4.76], [-3.846, -1.923, -4.76], [-7.693, -1.923, -4.76], [-1.923, -1.923, -3.4], [-5.77, -13.462, -3.4], [-5.77, -9.616, -3.4], [-5.77, -1.923, -3.4], [-9.616, -13.462, -3.4], [-9.616, -9.616, -3.4], [-1.923, -5.77, -3.4], [-5.77, -5.77, -3.4], [-1.923, 0.0, -2.04], [-5.77, -11.539, -2.04], [-5.77, -7.693, -2.04], [-5.77, 0.0, -2.04], [-9.616, -11.539, -2.04], [-9.616, -7.693, -2.04], [-1.923, -3.846, -2.04], [-5.77, -3.846, -2.04], [-7.693, -3.846, -0.68], [0.0, 0.0, -0.68], [-3.846, -11.539, -0.68], [-3.846, -3.846, -0.68], [-3.846, 0.0, -0.68], [-7.693, -11.539, -0.68], [-7.693, -7.693, -0.68], [-3.846, -7.693, -0.68], [-7.693, -1.923, 0.68], [-3.846, -13.462, 0.68], [-3.846, -9.616, 0.68], [-3.846, -1.923, 0.68], [-7.693, -13.462, 0.68], [-7.693, -9.616, 0.68], [-7.693, -5.77, 0.68], [-3.846, -5.77, 0.68], [-5.77, -5.77, 2.04], [-5.77, -1.923, 2.04], [-9.616, -13.462, 2.04], [-1.923, -5.77, 2.04], [-1.923, -1.923, 2.04], [-5.77, -13.462, 2.04], [-5.77, -9.616, 2.04], [-9.616, -9.616, 2.04], [-5.77, -3.846, 3.4], [-5.77, 0.0, 3.4], [-9.616, -11.539, 3.4], [-1.923, -3.846, 3.4], [-1.923, 0.0, 3.4], [-5.77, -11.539, 3.4], [-5.77, -7.693, 3.4], [-9.616, -7.693, 3.4], [-3.846, -7.693, 4.76], [-3.846, -3.846, 4.76], [-3.846, 0.0, 4.76], [-7.693, -7.693, 4.76], [-7.693, -3.846, 4.76], [0.0, 0.0, 4.76], [-3.846, -11.539, 4.76], [-7.693, -11.539, 4.76], [-3.886, -5.772, 6.117], [-3.852, -1.919, 6.129], [-7.686, -13.458, 6.131], [-7.655, -5.764, 6.12], [-7.699, -1.922, 6.123], [-3.842, -13.458, 6.136], [-3.879, -9.614, 6.128], [-7.646, -9.618, 6.114], [-1.926, -5.745, 7.386], [-9.597, -9.616, 7.389], [-1.926, -1.829, 7.487], [-9.604, -13.52, 7.501], [-5.782, -1.985, 7.495], [-5.766, -13.376, 7.509], [-5.769, -5.772, 7.572], [-5.773, -9.6, 7.58], [-1.948, -3.82, 8.714], [-9.602, -7.679, 8.694], [-9.59, -11.523, 8.74], [-5.762, -0.1, 8.862], [-5.761, -15.26, 8.877], [-5.774, -3.851, 8.968], [-5.792, -7.682, 8.976], [-5.749, -11.51, 8.997], [-7.826, -3.845, 10.181], [-7.672, 0.029, 10.253], [-3.731, -7.688, 10.15], [-3.845, -0.017, 10.246], [-3.746, -3.797, 10.231], [-7.788, -11.519, 10.25], [-7.824, -7.637, 10.247], [-3.7, -11.484, 10.246], [-0.671, -1.914, 11.397], [-3.247, -5.766, 11.411], [-10.766, -13.438, 11.446], [-8.304, -13.485, 11.482], [-3.089, -1.888, 11.5], [-8.426, -9.589, 11.483], [-8.495, -5.698, 11.513], [-3.182, -9.546, 11.52], [-4.499, -12.297, 13.186], [-7.15, -8.137, 13.068], [-4.783, -6.391, 13.2], [-6.964, -13.659, 13.517], [-7.679, -2.307, 13.642], [-4.272, -9.345, 13.657], [-9.751, -13.638, 13.749], [-7.719, -5.377, 13.778], [-6.874, -10.838, 13.772], [-5.223, -3.658, 13.787], [-3.147, -1.78, 13.896], [-4.542, -15.091, 14.236], [-2.214, -7.32, 14.067], [-3.097, -11.148, 15.462], [-1.569, -3.719, 15.578], [-8.203, -15.221, 15.611], [-8.435, -9.204, 15.647], [-6.092, -7.304, 15.613], [-3.784, -5.479, 15.845], [-5.592, -13.039, 15.916], [-6.815, -1.452, 16.152], [-5.679, -10.055, 16.287], [-8.733, -6.376, 16.569], [-4.292, -2.712, 16.441], [-10.564, -13.949, 16.475], [-3.45, -8.301, 16.488], [-6.575, -4.486, 16.389], [-1.947, -1.096, 16.558], [-8.242, -12.061, 16.063], [-4.222, -11.981, 18.086], [-7.277, -8.362, 18.186], [-2.714, -4.51, 18.334], [-5.354, -0.566, 18.438], [-9.597, -10.191, 18.101], [-5.108, -6.426, 18.264], [-8.098, -2.825, 18.349], [-6.87, -14.321, 18.066], [-2.347, -7.359, 18.984], [-5.348, -3.552, 18.974], [-4.238, -15.198, 18.721], [-6.969, -11.298, 18.657], [-4.633, -9.278, 19.002], [-7.766, -5.552, 19.144], [-2.896, -1.762, 19.346], [-9.275, -13.014, 18.844], [-8.506, -9.298, 20.638], [-3.946, -5.512, 20.734], [-6.759, -1.692, 20.666], [-5.482, -13.218, 20.401], [-3.121, -11.22, 20.624], [-6.275, -7.482, 20.788], [-1.514, -3.531, 21.146], [-7.912, -15.07, 20.899], [-5.909, -10.435, 21.276], [-8.994, -6.424, 21.64], [-4.199, -2.827, 21.746], [-10.59, -14.184, 21.229], [-3.504, -8.317, 21.446], [-6.565, -4.484, 21.474], [-1.463, -0.465, 21.63], [-8.147, -12.223, 21.348], [-4.212, -12.128, 23.075], [-7.623, -8.316, 23.356], [-3.071, -4.893, 23.47], [-5.409, -0.706, 23.175], [-9.676, -10.234, 23.13], [-5.346, -6.514, 23.24], [-7.8, -2.314, 23.425], [-6.509, -13.785, 23.281]]}}, {"contact_face": "(010)", "contact_strains_percent": [2.9, -5.7], "area_angstrom2": 118.4, "formula": "Au81In26Si143", "electron_barrier_eV": 0.73, "hole_barrier_eV": 0.39, "interface_energy_J_per_m2": 0.51, "k_mesh": [4, 4, 1], "largest_force_eV_per_angstrom": 0.066, "relaxation_settled": true, "thickest_mixed_layer_angstrom": 0.0, "contact_atoms": 107, "contact_atoms_over_3.6_angstrom_from_the_semiconductors": 79, "structure_from_the_learned_potential": {"lattice_angstrom": [[7.693, 7.693, 0.0], [-7.693, 7.693, 0.0], [1.21, 3.97, 42.305]], "species": ["Au", "Au", "Au", "Au", "Au", "Au", "Au", "Au", "Au", "Au", "In", "In", "In", "Au", "Au", "Au", "In", "Au", "Au", "In", "Au", "Au", "Au", "Au", "Au", "Au", "Au", "Au", "Si", "Si", "Si", "Si", "Si", "Si", "Si", "Si", "Si", "Si", "Si", "Si", "Si", "Si", "Si", "Si", "Si", "Si", "Si", "Si", "Si", "Si", "Si", "Si", "Si", "Si", "Si", "Si", "Si", "Si", "Si", "Si", "Si", "Si", "Si", "Si", "Si", "Si", "Si", "Si", "Si", "Si", "Si", "Si", "Si", "Si", "Si", "Si", "Si", "Si", "Si", "Si", "Si", "Si", "Si", "Si", "Si", "Si", "Si", "Si", "Si", "Si", "Si", "Si", "Si", "Si", "Si", "Si", "Si", "Si", "Si", "Si", "Si", "Si", "Si", "Si", "Si", "Si", "Si", "Si", "Si", "Si", "Si", "Si", "Si", "Si", "Si", "Si", "Si", "Si", "Si", "Si", "Si", "Si", "Si", "Si", "Si", "Si", "Si", "Si", "Si", "Si", "Si", "Si", "Si", "Si", "Si", "Si", "Si", "Si", "Si", "Si", "Si", "Si", "Si", "Si", "Si", "Si", "Si", "Si", "Si", "Si", "Si", "Si", "Si", "Si", "Si", "Si", "Si", "Si", "Si", "Si", "Si", "Si", "Si", "Si", "Si", "Si", "Si", "Si", "Si", "Si", "Si", "Au", "Au", "Au", "Au", "Au", "Au", "Au", "Au", "Au", "In", "In", "Au", "In", "In", "In", "Au", "Au", "In", "Au", "Au", "Au", "Au", "Au", "Au", "Au", "Au", "Au", "Au", "Au", "In", "In", "In", "In", "In", "Au", "Au", "Au", "Au", "Au", "Au", "Au", "Au", "Au", "Au", "Au", "Au", "Au", "Au", "Au", "In", "In", "In", "In", "In", "Au", "Au", "Au", "Au", "Au", "Au", "Au", "Au", "Au", "Au", "Au", "Au", "Au", "Au", "Au", "In", "In", "In", "In", "In", "Au", "Au", "Au", "Au", "Au"], "cartesian_positions_angstrom": [[2.186, 7.032, -16.271], [-1.161, 12.859, -16.007], [-3.241, 11.038, -16.524], [3.82, 11.467, -16.238], [0.766, 2.187, -16.16], [-0.178, 4.926, -16.239], [1.338, 9.777, -16.297], [-2.72, 7.661, -16.01], [5.241, 9.077, -15.354], [-4.989, 6.134, -15.166], [0.023, 15.139, -15.096], [2.327, 4.484, -15.041], [-1.139, 10.04, -14.917], [-0.084, 7.369, -14.716], [-4.345, 9.339, -14.544], [4.31, 6.344, -14.556], [-2.33, 5.268, -14.297], [0.716, 12.307, -13.958], [-0.637, 2.938, -13.861], [2.863, 9.991, -13.982], [-2.136, 7.938, -13.012], [2.124, 7.41, -13.045], [-1.911, 11.994, -12.974], [-5.893, 7.687, -12.931], [5.981, 7.845, -12.921], [1.907, 3.218, -12.705], [-2.544, 3.69, -11.911], [2.522, 11.719, -11.846], [0.006, 7.671, -11.817], [0.08, 11.629, -11.587], [-3.791, 11.554, -11.563], [-3.956, 7.754, -11.495], [3.994, 7.669, -11.548], [-0.126, 3.744, -11.506], [-7.658, 7.695, -11.327], [0.027, 9.59, -10.366], [-0.03, 5.796, -10.331], [-3.936, 5.697, -10.346], [3.95, 9.707, -10.352], [-3.819, 9.664, -10.15], [3.835, 5.765, -10.181], [-0.026, 13.43, -10.085], [0.036, 1.933, -10.034], [1.972, 9.648, -8.978], [-1.973, 5.752, -8.955], [-1.85, 9.593, -8.879], [1.873, 5.8, -8.884], [1.945, 13.465, -8.814], [5.727, 5.757, -8.779], [5.742, 9.609, -8.8], [-5.711, 9.648, -8.748], [1.925, 7.738, -7.542], [-1.92, 7.661, -7.528], [1.933, 11.517, -7.507], [-1.932, 3.871, -7.503], [-1.908, 11.502, -7.476], [1.92, 3.902, -7.462], [-5.746, 7.696, -7.444], [5.745, 7.688, -7.442], [0.0, 0.0, -6.113], [-0.013, 3.856, -6.123], [3.847, 11.539, -6.129], [-3.818, 7.691, -6.117], [-3.839, 11.541, -6.118], [3.815, 7.693, -6.119], [0.005, 7.693, -6.151], [0.017, 11.533, -6.125], [0.0, 1.923, -4.76], [0.0, 5.77, -4.76], [-3.846, 5.77, -4.76], [-3.846, 9.616, -4.76], [3.846, 5.77, -4.76], [3.846, 9.616, -4.76], [0.0, 9.616, -4.76], [0.0, 13.462, -4.76], [-5.77, 5.77, -3.4], [1.923, 1.923, -3.4], [-1.923, 1.923, -3.4], [-1.923, 5.77, -3.4], [-1.923, 9.616, -3.4], [5.77, 5.77, -3.4], [1.923, 5.77, -3.4], [1.923, 9.616, -3.4], [-5.77, 7.693, -2.04], [1.923, 3.846, -2.04], [-1.923, 3.846, -2.04], [-1.923, 7.693, -2.04], [-1.923, 11.539, -2.04], [5.77, 7.693, -2.04], [1.923, 7.693, -2.04], [1.923, 11.539, -2.04], [3.846, 11.539, -0.68], [-3.846, 7.693, -0.68], [0.0, 0.0, -0.68], [0.0, 3.846, -0.68], [0.0, 7.693, -0.68], [0.0, 11.539, -0.68], [3.846, 3.846, -0.68], [3.846, 7.693, -0.68], [-3.846, 5.77, 0.68], [-3.846, 9.616, 0.68], [0.0, 1.923, 0.68], [0.0, 5.77, 0.68], [0.0, 9.616, 0.68], [0.0, 13.462, 0.68], [3.846, 5.77, 0.68], [3.846, 9.616, 0.68], [-1.923, 1.923, 2.04], [-1.923, 5.77, 2.04], [1.923, 13.462, 2.04], [-5.77, 9.616, 2.04], [1.923, 5.77, 2.04], [1.923, 9.616, 2.04], [-1.923, 9.616, 2.04], [5.77, 5.77, 2.04], [-1.923, 3.846, 3.4], [-1.923, 7.693, 3.4], [-5.77, 7.693, 3.4], [1.923, 3.846, 3.4], [1.923, 7.693, 3.4], [1.923, 11.539, 3.4], [-1.923, 11.539, 3.4], [5.77, 7.693, 3.4], [0.0, 0.0, 4.76], [0.0, 3.846, 4.76], [-3.846, 3.846, 4.76], [-3.846, 7.693, 4.76], [3.846, 3.846, 4.76], [3.846, 7.693, 4.76], [0.0, 7.693, 4.76], [0.0, 11.539, 4.76], [0.005, 1.928, 6.136], [0.02, 5.755, 6.139], [-3.858, 5.759, 6.112], [-3.843, 9.62, 6.125], [3.816, 5.773, 6.123], [3.843, 9.616, 6.133], [0.005, 9.614, 6.118], [0.0, 13.475, 6.129], [-1.933, 5.706, 7.453], [5.742, 5.818, 7.457], [-1.914, 9.608, 7.478], [-1.924, 1.925, 7.502], [1.914, 9.61, 7.496], [-5.764, 5.776, 7.5], [1.938, 1.943, 7.503], [1.931, 5.743, 7.554], [-1.928, 11.588, 8.779], [-1.934, 7.622, 8.775], [-5.724, 7.717, 8.855], [1.894, 11.532, 8.862], [5.753, 7.71, 8.875], [1.906, 7.698, 8.888], [-1.934, 3.828, 8.889], [1.958, 3.813, 8.961], [-7.662, 7.694, 10.182], [-0.062, 11.564, 10.187], [-3.784, 7.714, 10.222], [-0.067, 7.623, 10.188], [3.805, 11.526, 10.235], [3.824, 7.73, 10.279], [-3.73, 11.513, 10.285], [-0.018, 3.8, 10.295], [-0.617, 9.59, 11.355], [-3.878, 5.783, 11.546], [3.981, 5.786, 11.583], [0.091, 13.491, 11.572], [-3.117, 9.577, 11.565], [0.034, 1.845, 11.618], [3.566, 9.661, 11.67], [0.011, 5.742, 11.653], [-5.542, 9.473, 12.669], [5.73, 9.15, 12.863], [1.257, 9.448, 12.841], [2.067, 5.683, 12.981], [-1.997, 5.772, 13.011], [5.89, 6.172, 13.047], [1.974, 13.422, 13.091], [3.474, 10.612, 13.98], [-3.132, 9.373, 14.011], [-1.252, 11.355, 14.112], [-0.625, 8.17, 14.537], [0.047, 5.438, 14.771], [2.742, 7.912, 14.782], [-1.675, 3.246, 14.943], [1.98, 3.334, 14.991], [4.052, 5.408, 15.117], [1.229, 11.654, 15.308], [0.09, 14.385, 15.124], [-5.223, 7.967, 15.248], [-3.833, 5.509, 15.164], [5.383, 8.037, 15.624], [0.203, 1.59, 16.452], [1.051, 9.04, 16.7], [-3.418, 10.584, 16.638], [-2.669, 7.79, 16.46], [1.785, 6.069, 16.855], [3.521, 10.768, 16.822], [-1.187, 12.437, 16.766], [-0.553, 4.326, 17.25], [-0.535, 6.991, 18.219], [1.149, 11.655, 18.208], [4.219, 5.352, 18.214], [-5.015, 8.381, 18.099], [-1.934, 2.093, 18.273], [3.548, 8.082, 17.948], [-3.044, 5.42, 17.978], [0.304, 14.513, 18.103], [-1.204, 9.761, 18.221], [1.894, 3.423, 18.302], [1.204, 9.007, 19.662], [-5.178, 5.944, 19.745], [5.679, 7.38, 19.786], [-3.515, 10.46, 19.788], [-0.518, 4.308, 20.008], [1.835, 6.127, 19.766], [3.47, 10.855, 19.745], [-1.2, 12.293, 19.818], [-2.863, 7.672, 19.853], [0.314, 1.485, 19.88], [3.355, 8.221, 21.266], [-2.889, 5.16, 21.355], [0.268, 14.36, 21.373], [-1.256, 9.732, 21.323], [1.844, 3.548, 21.384], [-0.501, 6.952, 21.27], [1.072, 11.515, 21.361], [4.143, 5.348, 21.348], [-5.144, 8.445, 21.496], [-2.086, 2.305, 21.469], [1.074, 8.928, 22.798], [-5.058, 5.894, 22.951], [5.675, 7.43, 22.85], [-3.536, 10.466, 22.938], [-0.508, 4.404, 22.933], [1.84, 6.109, 22.828], [3.302, 10.773, 23.043], [-1.251, 12.281, 22.96], [-2.797, 7.678, 22.987], [0.287, 1.618, 23.073], [-0.315, 6.818, 24.549], [0.988, 11.52, 24.586], [4.224, 5.147, 24.642], [-5.048, 8.654, 24.802], [-1.972, 2.424, 24.611], [3.341, 8.117, 24.33], [-2.726, 5.192, 24.554], [0.339, 14.387, 24.355], [-1.212, 9.615, 24.401], [1.855, 3.657, 24.485]]}, "structure_relaxed_in_r2scan": {"lattice_angstrom": [[7.693, 7.693, 0.0], [-7.693, 7.693, 0.0], [1.148, 3.95, 42.232]], "species": ["Au", "Au", "Au", "Au", "Au", "Au", "Au", "Au", "Au", "Au", "In", "In", "In", "Au", "Au", "Au", "In", "Au", "Au", "In", "Au", "Au", "Au", "Au", "Au", "Au", "Au", "Au", "Si", "Si", "Si", "Si", "Si", "Si", "Si", "Si", "Si", "Si", "Si", "Si", "Si", "Si", "Si", "Si", "Si", "Si", "Si", "Si", "Si", "Si", "Si", "Si", "Si", "Si", "Si", "Si", "Si", "Si", "Si", "Si", "Si", "Si", "Si", "Si", "Si", "Si", "Si", "Si", "Si", "Si", "Si", "Si", "Si", "Si", "Si", "Si", "Si", "Si", "Si", "Si", "Si", "Si", "Si", "Si", "Si", "Si", "Si", "Si", "Si", "Si", "Si", "Si", "Si", "Si", "Si", "Si", "Si", "Si", "Si", "Si", "Si", "Si", "Si", "Si", "Si", "Si", "Si", "Si", "Si", "Si", "Si", "Si", "Si", "Si", "Si", "Si", "Si", "Si", "Si", "Si", "Si", "Si", "Si", "Si", "Si", "Si", "Si", "Si", "Si", "Si", "Si", "Si", "Si", "Si", "Si", "Si", "Si", "Si", "Si", "Si", "Si", "Si", "Si", "Si", "Si", "Si", "Si", "Si", "Si", "Si", "Si", "Si", "Si", "Si", "Si", "Si", "Si", "Si", "Si", "Si", "Si", "Si", "Si", "Si", "Si", "Si", "Si", "Si", "Si", "Si", "Si", "Au", "Au", "Au", "Au", "Au", "Au", "Au", "Au", "Au", "In", "In", "Au", "In", "In", "In", "Au", "Au", "In", "Au", "Au", "Au", "Au", "Au", "Au", "Au", "Au", "Au", "Au", "Au", "In", "In", "In", "In", "In", "Au", "Au", "Au", "Au", "Au", "Au", "Au", "Au", "Au", "Au", "Au", "Au", "Au", "Au", "Au", "In", "In", "In", "In", "In", "Au", "Au", "Au", "Au", "Au", "Au", "Au", "Au", "Au", "Au", "Au", "Au", "Au", "Au", "Au", "In", "In", "In", "In", "In", "Au", "Au", "Au", "Au", "Au"], "cartesian_positions_angstrom": [[2.115, 7.026, -16.287], [-1.25, 12.88, -15.8], [-3.204, 11.049, -16.603], [3.816, 11.464, -16.225], [0.783, 2.176, -16.156], [-0.104, 4.932, -16.195], [1.374, 9.821, -16.143], [-2.802, 7.588, -15.883], [5.354, 9.137, -15.4], [-5.107, 6.038, -15.141], [0.059, 15.121, -14.992], [2.467, 4.513, -14.999], [-1.188, 9.962, -14.955], [-0.122, 7.356, -14.697], [-4.268, 9.482, -14.51], [4.261, 6.557, -14.568], [-2.428, 5.283, -14.216], [0.708, 11.965, -13.986], [-0.592, 3.106, -13.914], [3.038, 9.988, -13.889], [-2.146, 7.897, -12.959], [2.071, 7.454, -13.012], [-1.954, 11.889, -12.971], [-5.787, 7.699, -12.936], [5.971, 7.92, -12.892], [1.891, 3.269, -12.679], [-2.607, 3.463, -11.976], [2.54, 11.94, -11.861], [-0.014, 7.676, -11.769], [0.074, 11.642, -11.594], [-3.794, 11.512, -11.521], [-3.942, 7.766, -11.417], [3.984, 7.614, -11.552], [-0.161, 3.728, -11.491], [-7.604, 7.72, -11.385], [0.024, 9.611, -10.366], [-0.063, 5.775, -10.33], [-3.979, 5.75, -10.264], [4.001, 9.613, -10.319], [-3.813, 9.661, -10.092], [3.817, 5.73, -10.18], [-0.042, 13.466, -10.128], [0.045, 1.918, -10.042], [1.987, 9.663, -9.0], [-1.989, 5.732, -8.946], [-1.834, 9.595, -8.857], [1.851, 5.79, -8.896], [1.896, 13.486, -8.787], [5.724, 5.75, -8.797], [5.773, 9.567, -8.774], [-5.724, 9.651, -8.735], [1.921, 7.738, -7.565], [-1.922, 7.65, -7.528], [1.93, 11.521, -7.512], [-1.931, 3.851, -7.501], [-1.901, 11.508, -7.471], [1.913, 3.906, -7.457], [-5.764, 7.706, -7.426], [5.747, 7.662, -7.426], [-0.006, -0.002, -6.097], [-0.016, 3.856, -6.119], [3.844, 11.538, -6.132], [-3.822, 7.69, -6.117], [-3.84, 11.544, -6.12], [3.806, 7.692, -6.123], [0.006, 7.693, -6.155], [0.02, 11.532, -6.122], [0.0, 1.923, -4.76], [0.0, 5.77, -4.76], [-3.846, 5.77, -4.76], [-3.846, 9.616, -4.76], [3.846, 5.77, -4.76], [3.846, 9.616, -4.76], [0.0, 9.616, -4.76], [0.0, 13.462, -4.76], [-5.77, 5.77, -3.4], [1.923, 1.923, -3.4], [-1.923, 1.923, -3.4], [-1.923, 5.77, -3.4], [-1.923, 9.616, -3.4], [5.77, 5.77, -3.4], [1.923, 5.77, -3.4], [1.923, 9.616, -3.4], [-5.77, 7.693, -2.04], [1.923, 3.846, -2.04], [-1.923, 3.846, -2.04], [-1.923, 7.693, -2.04], [-1.923, 11.539, -2.04], [5.77, 7.693, -2.04], [1.923, 7.693, -2.04], [1.923, 11.539, -2.04], [3.846, 11.539, -0.68], [-3.846, 7.693, -0.68], [0.0, 0.0, -0.68], [0.0, 3.846, -0.68], [0.0, 7.693, -0.68], [0.0, 11.539, -0.68], [3.846, 3.846, -0.68], [3.846, 7.693, -0.68], [-3.846, 5.77, 0.68], [-3.846, 9.616, 0.68], [0.0, 1.923, 0.68], [0.0, 5.77, 0.68], [0.0, 9.616, 0.68], [0.0, 13.462, 0.68], [3.846, 5.77, 0.68], [3.846, 9.616, 0.68], [-1.923, 1.923, 2.04], [-1.923, 5.77, 2.04], [1.923, 13.462, 2.04], [-5.77, 9.616, 2.04], [1.923, 5.77, 2.04], [1.923, 9.616, 2.04], [-1.923, 9.616, 2.04], [5.77, 5.77, 2.04], [-1.923, 3.846, 3.4], [-1.923, 7.693, 3.4], [-5.77, 7.693, 3.4], [1.923, 3.846, 3.4], [1.923, 7.693, 3.4], [1.923, 11.539, 3.4], [-1.923, 11.539, 3.4], [5.77, 7.693, 3.4], [0.0, 0.0, 4.76], [0.0, 3.846, 4.76], [-3.846, 3.846, 4.76], [-3.846, 7.693, 4.76], [3.846, 3.846, 4.76], [3.846, 7.693, 4.76], [0.0, 7.693, 4.76], [0.0, 11.539, 4.76], [0.01, 1.928, 6.134], [0.02, 5.755, 6.136], [-3.859, 5.756, 6.108], [-3.838, 9.62, 6.125], [3.825, 5.772, 6.117], [3.852, 9.618, 6.13], [0.005, 9.613, 6.119], [0.003, 13.474, 6.131], [-1.935, 5.7, 7.445], [5.744, 5.817, 7.459], [-1.91, 9.606, 7.485], [-1.918, 1.93, 7.498], [1.923, 9.61, 7.489], [-5.759, 5.778, 7.5], [1.942, 1.945, 7.5], [1.94, 5.74, 7.539], [-1.923, 11.588, 8.782], [-1.935, 7.61, 8.764], [-5.715, 7.717, 8.848], [1.911, 11.531, 8.853], [5.75, 7.715, 8.866], [1.925, 7.693, 8.867], [-1.926, 3.83, 8.888], [1.963, 3.82, 8.947], [-7.665, 7.7, 10.152], [-0.039, 11.565, 10.18], [-3.778, 7.709, 10.221], [-0.045, 7.614, 10.15], [3.816, 11.539, 10.239], [3.83, 7.747, 10.279], [-3.736, 11.496, 10.274], [-0.005, 3.797, 10.276], [-0.608, 9.57, 11.303], [-3.869, 5.786, 11.55], [3.967, 5.779, 11.541], [0.104, 13.503, 11.534], [-3.1, 9.574, 11.553], [0.038, 1.849, 11.585], [3.549, 9.68, 11.664], [0.041, 5.745, 11.609], [-5.541, 9.403, 12.636], [5.733, 9.212, 12.838], [1.251, 9.456, 12.814], [2.081, 5.709, 12.965], [-1.959, 5.795, 12.99], [5.886, 6.147, 12.983], [1.958, 13.548, 13.07], [3.445, 10.525, 14.041], [-3.129, 9.398, 14.01], [-1.193, 11.325, 14.137], [-0.599, 8.13, 14.463], [0.085, 5.426, 14.775], [2.713, 7.873, 14.823], [-1.701, 3.317, 14.917], [2.045, 3.329, 14.927], [4.109, 5.404, 15.071], [1.257, 11.724, 15.346], [0.072, 14.418, 15.088], [-5.22, 7.953, 15.223], [-3.834, 5.49, 15.107], [5.4, 8.069, 15.574], [0.211, 1.649, 16.389], [0.99, 9.069, 16.644], [-3.383, 10.622, 16.656], [-2.633, 7.829, 16.379], [1.815, 5.99, 16.856], [3.524, 10.817, 16.857], [-1.204, 12.515, 16.759], [-0.61, 4.324, 17.266], [-0.484, 7.003, 18.187], [1.117, 11.701, 18.219], [4.182, 5.334, 18.257], [-4.98, 8.385, 18.033], [-1.944, 2.082, 18.283], [3.549, 8.088, 17.821], [-3.058, 5.506, 17.925], [0.315, 14.61, 18.073], [-1.189, 9.743, 18.272], [1.839, 3.385, 18.289], [1.301, 9.025, 19.575], [-5.178, 5.988, 19.718], [5.679, 7.352, 19.711], [-3.561, 10.44, 19.759], [-0.465, 4.329, 20.037], [1.833, 6.162, 19.769], [3.498, 10.928, 19.739], [-1.247, 12.254, 19.824], [-2.846, 7.675, 19.799], [0.268, 1.506, 19.915], [3.364, 8.262, 21.246], [-2.871, 5.184, 21.337], [0.268, 14.316, 21.321], [-1.26, 9.716, 21.303], [1.852, 3.559, 21.402], [-0.494, 6.955, 21.244], [1.037, 11.489, 21.333], [4.103, 5.372, 21.344], [-5.185, 8.45, 21.48], [-2.088, 2.356, 21.468], [1.047, 8.912, 22.783], [-5.067, 5.882, 22.915], [5.711, 7.455, 22.736], [-3.535, 10.453, 22.913], [-0.529, 4.427, 22.962], [1.828, 6.107, 22.874], [3.251, 10.782, 23.016], [-1.298, 12.309, 22.945], [-2.822, 7.671, 22.932], [0.263, 1.649, 23.119], [-0.368, 6.86, 24.498], [0.901, 11.543, 24.547], [4.2, 5.119, 24.631], [-5.107, 8.616, 24.732], [-1.99, 2.451, 24.608], [3.352, 8.156, 24.241], [-2.806, 5.177, 24.511], [0.369, 14.396, 24.31], [-1.238, 9.632, 24.375], [1.85, 3.639, 24.48]]}}], "run_times": ["structure search with the learned potential PET-MAD, 5 runs (168 to 250 atoms): 781 to 1,211 s each on 16 vCPUs (AMD EPYC, Intel Xeon).", "r²SCAN relaxation in our DFT code, 3 runs (204 to 236 atoms): 382 to 581 s each on 16 vCPUs (AMD EPYC).", "r²SCAN single point in our DFT code (236 atoms): 318 s on 60 vCPUs (AMD EPYC).", "r²SCAN single point in our DFT code (204 atoms): 195 s on 16 vCPUs (AMD EPYC).", "r²SCAN single point in our DFT code, 2 runs (236 to 250 atoms): 172 to 441 s each on 60 vCPUs (AMD EPYC).", "r²SCAN relaxation in our DFT code (250 atoms): 428 s on 60 vCPUs (AMD EPYC)."]}